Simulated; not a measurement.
{"step": "Mo(NH2)(CO)3* → Mo(CO)3* + NH2*", "face": "β-Mo₂N(001)", "about": "Part of a network of reactions for the thermal atomic layer deposition of Mo2N on itself. The slab was cut from the crystal at rev-vdW-DF2's lattice (a = 4.244, c = 7.987 Å), and is 10.3 Å thick, with its lowest 67% of atoms held and Mo and N outermost. In rev-vdW-DF2 it had the lowest surface energy of 12 endings with the film's own formula, of 8 low-index faces that aren't polar, each in its smallest cell. In rev-vdW-DF2's tests of this slab with Cl, CO and an adatom, a finer k-mesh than the energies' moved an energy of adsorption by up to 0.03 eV (1.3%), a wider cell (where the site was the same) by 0.01 eV (0.4%), and more held layers by 0.01 eV (0.6%), where the percentages are of those energies' mean size. In rev-vdW-DF2 3.5% of the bulk crystal's phonon modes are imaginary, down to 125i cm⁻¹, so it may distort, though this slab didn't. By that functional's static energies this ending would take up more N wherever the film is stable, so a lone fragment here binds to a face that would probably be partly covered. Vibrations are taken on a rigid slab, so by the reduced mass the stretch of a bond to one of its N, other than H's, can be a quarter or more too low. The film is taken to be this form of the crystal, though it may grow in another, or be amorphous.", "method": "Plane-wave PAW DFT in our DFT code. rev-vdW-DF2 made the structures and vibrations, from starts that learned potentials proposed, and r²SCAN+rVV10, optB88-vdW and RPBE are single points on those structures. optB88-vdW is close kin to rev-vdW-DF2, so their agreement shows little, and RPBE has no dispersion, so it binds large fragments too weakly. A star marks what is adsorbed. Each fragment is alone in its cell on a clean face, where a film that grows is crowded and rough. Energies are electronic, with no zero-point energy unless they say so. The slab is Mo72N36, with its lowest 72 atoms held, in a cell of 1.08 nm² by 27.5 Å, with a dipole correction. Its k-mesh is 2×2 shifted for structures and 3×3 shifted for energies, which are extrapolated from a Gaussian smearing of 0.2 eV. Each energy had a search for lower electronic states. rev-vdW-DF2's also tested for a magnet, and the other methods have spin only where it found one. Wavenumbers are with the slab held still, so by the reduced mass the stretch of a bond to one of its atoms is too low, by up to about half where that atom is much the lighter. Reactants and products are each at their lowest found, and apart, from runs that aren't among those timed here. Atoms count as bonded within 1.22 times the sum of their covalent radii plus 0.1 Å, and hollows of different stacking aren't told apart.", "search": "The learned potential PET-MAD began 18 scans and 40 guesses with the bonds half made, and refined the lowest, which it also tried at 24 other places. Another learned potential climbed from 32 copies of the lowest tops. DFT tried 4 of the lowest paths, and a lower one may exist. Moves between sites and conformers are taken to be faster than the step. One calculator jumped between all these structures, which is the likely cause of any warning on its trajectory's energy.", "known_errors": ["Against 15 barriers of small molecules on Ru, Rh, Ir and NiAl, derived from measurements (three are those of functionals that match molecular beams, one of them RPBE), the mean absolute error was 0.41 eV (46% of the mean size) in rev-vdW-DF2, 0.50 (55%) in r²SCAN+rVV10, 0.35 (39%) in optB88-vdW and 0.16 (18%) in RPBE. On average rev-vdW-DF2 put the 7 from the gas 0.56 eV (77%) too low, the 5 splittings on the surface 0.29 eV (31%) too low and the 3 recombinations 0.28 eV (22%) too high. In rev-vdW-DF2, 29 differences between them of over 0.2 eV (0.87 on average) were 58% off, and 86% had the right sign. So rev-vdW-DF2 missed our pass mark (0.2 eV and 25%, with differences under 50% off and 85% right in sign). RPBE met it. Trends between faces are barely tested. No measured case had a halogen, a precursor or a large ligand, or was on Mo or a silicide.", "In all 26 whole reactions that were checked against tabulated enthalpies (of metal halides, carbonyls and RuO₄), all four methods put the way from the gaseous precursor to the film too far uphill, by a mean 1.6 to 1.9 eV a molecule (47% to 57% of the mean size). Their spread doesn't show this error, and how it's shared among the steps is unknown.", "A random 162 steps were searched again on PET-MAD alone, about three times as hard and from another seed. In rev-vdW-DF2 its top was over 0.1 eV lower (about 14% of a typical barrier) in 24, and that much higher in 11. Only 10 of the lower ones were converged saddles that lead to the products, and those were at most 0.5 eV lower.", "As a test of the program alone, VASP made r²SCAN+rVV10 single points on the same structures for 1099 steps of smaller fragments without spin. Its barriers differed from our DFT code's by a mean 0.004 eV (0.6% of their mean size), and by at most 0.03."], "outcome": "The top is a saddle that was converged on DFT's forces, with a negative curvature along its mode. DFT relaxations from its two sides gave the structures before and after it. Those could stop at 0.05 eV/Å, so either may be a shelf and no true minimum.", "top_above_the_reactants_eV": {"rev-vdW-DF2": 0.76, "r²SCAN+rVV10": 0.78, "optB88-vdW": 0.71, "RPBE": 0.61, "range": "0.17 eV, 24% of their mean size (0.07 eV without RPBE)"}, "rates": {"about": "By transition-state theory, at kT/h over the highest in free energy of the top and the two sides, with no tunnelling, diffusion or count of equivalent paths. Where two fragments meet, a constant is per site, and is to be multiplied by both coverages. The adsorbate's atoms vibrate harmonically on a rigid slab, with imaginary modes and those under 50 cm⁻¹ raised to that, which understates the entropy of what is loosely bound.", "°C": [200, 300, 400], "forward": {"rev-vdW-DF2_zero_point_change_to_the_top_eV": 0.0, "rev-vdW-DF2_prefactor_over_the_top_at_300_°C_per_s": "1.1e+13", "log10_rate_constant_per_s": {"rev-vdW-DF2": [4.9, 6.3, 7.3], "r²SCAN+rVV10": [4.7, 6.2, 7.2], "optB88-vdW": [5.4, 6.8, 7.7], "RPBE": [6.4, 7.6, 8.5], "range": [1.7, 1.4, 1.3], "range_without_RPBE": [0.7, 0.6, 0.5]}}}, "in_rev-vdW-DF2": {"apart": {"Mo(NH2)(CO)3*": "Mo to 4 Mo and 1 N; C to 2 Mo (×2); O to 2 Mo (×2); N to 1 Mo", "Mo(CO)3*": "Mo to 2 Mo and 1 N; C to 4 Mo; O to 1 Mo (×3); C to 2 Mo", "NH2*": "N to 2 Mo"}, "along_the_path": {"before": {"eV_against_the_top_on_the_structures_mesh": -0.53, "parting_Mo1–N8_Å": 2.23, "bonded": "Mo to 3 Mo and 1 N; C to 2 Mo; O to 2 Mo; C to 1 Mo; O to 1 Mo; N to 1 Mo"}, "top": {"eV_against_the_top_on_the_structures_mesh": 0.0, "parting_Mo1–N8_Å": 3.03, "bonded": "Mo to 3 Mo and 1 N; C to 2 Mo; O to 2 Mo; C to 1 Mo; O to 1 Mo; N to 1 Mo"}, "after": {"eV_against_the_top_on_the_structures_mesh": -0.25, "parting_Mo1–N8_Å": 3.77, "bonded": "Mo to 3 Mo and 1 N; C to 2 Mo; O to 2 Mo; C to 1 Mo; O to 1 Mo; N to 2 Mo"}}, "at_the_top": {"bonds_to_the_slab_Å": {"Mo1–N(s)": [2.19], "Mo1–Mo(s)": [2.58, 3.07, 3.17], "C2–Mo(s)": [2.11, 2.29], "O3–Mo(s)": [2.19, 2.28], "C6–Mo(s)": [2.63], "O7–Mo(s)": [2.21], "N8–Mo(s)": [2.09]}, "own_bonds_Å": {"Mo1–C2": 2.09, "C2–O3": 1.35, "Mo1–C4": 2.01, "C4–O5": 1.16, "Mo1–C6": 1.89, "C6–O7": 1.23}, "bader_charge_e": -1.65, "bader_charges_e": {"Mo1": 1.16, "C2": -0.14, "O3": -1.1, "C4": 0.78, "O5": -1.1, "C6": 0.42, "O7": -1.19, "N8": -1.2}, "work_function_eV": {"clean": 4.15, "with_it": 4.68}, "d_band_centre_of_the_bonded_atoms_when_clean_eV": -0.32, "largest_move_of_a_slab_atom_Å": 0.19, "wavenumbers_cm-1": "193i 41 48 101 111 153 169 181 250 270 310 387 395 413 425 442 452 482 491 492 515 552 580 607 1041 1482 1531 1949 3371 3472", "structure_Å": "Mo1 0.00 0.00 1.83; C2 0.76 1.81 1.12; O3 0.71 3.15 1.31; C4 -0.20 0.75 3.68; O5 -0.36 1.25 4.72; C6 -1.89 0.17 1.80; O7 -3.09 0.40 1.82; N8 -0.27 -3.01 1.67; H9 -0.97 -3.27 2.37; H10 0.66 -3.14 2.07; Mo(s) -0.76 1.03 -0.41; N(s) 0.76 -0.67 -0.11; Mo(s) 2.19 1.02 -0.21; Mo(s) -0.77 -2.19 -0.18; Mo(s) 2.18 3.90 -0.26; Mo(s) -0.64 3.89 -0.25; Mo(s) -3.75 0.90 -0.23"}}, "notes_on_the_results": {"doubts": ["Mo(CO)3* has a ligand that touches its Mo only by another atom than the usual C, which is 2.81 Å away."]}, "run_times": ["a search for a fragment's poses with the learned potential PET-MAD (118 atoms): 2,553 s on 16 vCPUs (Intel Xeon).", "a search for a step's saddles with the learned potential PET-MAD (118 atoms): 3,549 s on 16 vCPUs (AMD EPYC).", "rev-vdW-DF2 search for a saddle and its ends in our DFT code, with the learned potential PET-MAD choosing the steps, 2 runs (118 atoms): 1,556 to 1,891 s each on 16 vCPUs (Intel Xeon).", "rev-vdW-DF2 relaxation of a slab in our DFT code (108 atoms): 56 s on 16 vCPUs (AMD EPYC).", "rev-vdW-DF2 single point on a slab in our DFT code, with a search for lower electronic states, 3 runs (108 to 118 atoms): 31 to 1,487 s each on 16 vCPUs (AMD EPYC, Intel Xeon).", "r²SCAN+rVV10 single point on a slab in our DFT code, with a search for lower electronic states, 2 runs (108 to 118 atoms): 227 to 432 s each on 16 vCPUs (AMD EPYC, Intel Xeon).", "optB88-vdW single point on a slab in our DFT code, with a search for lower electronic states, 2 runs (108 to 118 atoms): 95 to 108 s each on 16 vCPUs (AMD EPYC, Intel Xeon).", "RPBE single point on a slab in our DFT code, with a search for lower electronic states, 2 runs (108 to 118 atoms): 122 to 279 s each on 16 vCPUs (Intel Xeon).", "searches for saddles and their ends with a learned potential, and not DFT (118 atoms): 35 s on one shared H100.", "rev-vdW-DF2 force constants of an adsorbate by finite differences in our DFT code, 2 runs (118 atoms): 579 to 1,348 s each on 16 vCPUs (AMD EPYC, Intel Xeon)."]}